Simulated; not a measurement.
{"fragment": "HI", "formula": "HI", "covered_by": "I*, 9 in the cell, or 6.5 a nm²", "face": "Al₃Ta(110)", "about": "Part of a network of reactions for the thermal atomic layer deposition of Al3Ta on itself. The slab was cut from the crystal at rev-vdW-DF2's lattice (a = 3.846, c = 8.550 Å), and is 8.1 Å thick, with its lowest 57% of atoms held and Al outermost. In rev-vdW-DF2 it had the lowest surface energy of 23 endings of 9 low-index faces that aren't polar, each in its smallest cell, at chemical potentials midway between those of the film's equilibria with its two neighbouring solids. In rev-vdW-DF2's tests of this slab with Cl, CO and an adatom, a finer k-mesh than the energies' moved an energy of adsorption by up to 0.01 eV (0.7%), a wider cell (where the site was the same) by 0.01 eV (0.6%), and more held layers by 0.04 eV (2.3%), where the percentages are of those energies' mean size.", "method": "Plane-wave PAW DFT in our DFT code. rev-vdW-DF2 made the structures and vibrations, from starts that learned potentials proposed, and r²SCAN+rVV10, optB88-vdW and RPBE are single points on those structures. optB88-vdW is close kin to rev-vdW-DF2, so their agreement shows little. RPBE has no dispersion, so it binds large fragments too weakly, to the slab and to each other. A star marks what is adsorbed. Energies are electronic, with no zero-point energy unless they say so. PET-MAD ran with D3 dispersion. The slab is Al66Ta18, with its lowest 48 atoms held, in a cell of 1.40 nm² by 27.5 Å, with a dipole correction. Its k-mesh is 2×2 shifted for structures and 3×3 for energies, which are extrapolated from a Gaussian smearing of 0.2 eV. Each energy had a search for lower electronic states. rev-vdW-DF2's also tested for a magnet, and the other methods have spin only where it found one. In a bond or a structure the slab's atoms are marked (s) and the layer's (l), and z is from the slab's highest atom under the layer alone. Atoms count as bonded within 1.22 times the sum of their covalent radii plus 0.1 Å, and hollows of different stacking aren't told apart. Wavenumbers are with the slab held still, so by the reduced mass the stretch of a bond to one of its atoms is too low, by up to about half where that atom is much the lighter. The layer is held still too, so the stretch of a heavy atom's bond to one of its light atoms can be several times too low. The layer's copies are spectators, and whatever the equation names is added to them. Every structure has that same count, which stay whole on the slab but are arranged anew, and its energy is taken against the layer alone, as its own search arranged it, which needn't be the lowest way. What is added can squeeze the spectators into the rest of a small cell, which can cost more than on a wide face at this coverage. Only a metal atom that is added, bare or in a complex, may bond to spectators, and not if one of its ligands is their like. Any other bond to one counts as another species, and so as another step. Whether such a layer would form, or last at a process's temperature, isn't tested here.", "the_layer_alone_in_rev-vdW-DF2": {"copies_by_their_bonds": {"I to 2 Al": 4, "I to 1 Al": 3, "I to 2 Al and 1 Ta": 2}}, "known_errors": ["Against 9 binding energies of H, O and small molecules on Ru, Rh and Ir, derived from measurements, the mean absolute error was 0.33 eV (29% of the mean size) in rev-vdW-DF2, 0.49 (43%) in r²SCAN+rVV10, 0.33 (29%) in optB88-vdW and 0.29 (25%) in RPBE. In rev-vdW-DF2, all of them were too strong. RPBE's error is mostly that of NH₃ and two alkanes, which it binds too weakly or not at all. In rev-vdW-DF2, 7 differences between them of over 0.2 eV (0.61 on average) were 25% off, and 100% had the right sign. So rev-vdW-DF2 missed our pass mark (0.2 eV and 25%, with differences under 50% off and 85% right in sign). Trends between faces are barely tested. No measured case had a halogen, a precursor or a large ligand, or was on Mo or a compound.", "That check is of clean faces. Among spectators only two values were checked, water's binding among O on Ru and CO's barrier to burning among O on Rh (with 0.44 of a layer, against the measured 0.5), and the mean absolute error was 0.18 eV (20% of the mean size) in rev-vdW-DF2, 0.33 (37%) in r²SCAN+rVV10, 0.18 (21%) in optB88-vdW and 0.27 (30%) in RPBE. These are too few for a pass.", "A lower arrangement may exist. A fragment that is no step's reactant has seldom had such a start.", "Of 161 random states and tops on covered faces, a search twice as long from another seed found one lower by over 0.1 eV for 29 (18%), by 1.12 eV at most, and only a higher one for 25. It found one for 1 of the 2 that had none.", "In 14 random cases with no spin in the narrower cells, VASP's r²SCAN+rVV10 gave the saddles' heights over their two ends within 0.008 eV of this program's on average (1.0% of their mean size), and 0.04 eV at worst."], "search": "The learned potential PET-MAD relaxed 68 starts, and then 32 changes to the lowest. Some were set aside, as one of the slab's atoms left its site (5 starts); it bonded to a spectator (4 starts); it broke up (4 starts); a spectator rose out of contact with the slab (1 start). Another learned potential relaxed the lowest again. DFT relaxed 5 of the proposed structures.", "reaction": "HI(g) → HI*", "its_energy_eV": {"covered": {"rev-vdW-DF2": -0.28, "r²SCAN+rVV10": -0.28, "optB88-vdW": -0.33, "RPBE": 0.05, "range": "0.38 eV, 162% of their mean size (0.05 eV without RPBE)", "signs": "differ, but only by RPBE's"}, "clean": {"rev-vdW-DF2": -0.33, "r²SCAN+rVV10": -0.31, "optB88-vdW": -0.36, "RPBE": 0.01}}, "rise_from_the_clean_face_eV": {"rev-vdW-DF2": 0.05, "r²SCAN+rVV10": 0.02, "optB88-vdW": 0.03, "RPBE": 0.04, "range": "0.03 eV, of values near zero (0.03 eV without RPBE)", "signs": "too near zero to tell"}, "in_rev-vdW-DF2": {"bonded": "it lies clear of the slab", "bonded_on_the_clean_face": "no bond to the slab", "bonds_to_the_slab_Å": "none, and the nearest contact is 4.45 Å", "own_bonds_Å": {"I1–H2": 1.65}, "bader_charge_e": -0.03, "bader_charges_e": {"I1": -0.0, "H2": -0.03}, "work_function_eV": {"the_layer_alone": 5.19, "with_it": 5.3}, "wavenumbers_cm-1": "16 23 34 240 314 1973", "to_the_nearest_spectators_Å": ["H2–I(l) 2.65", "I1–I(l) 3.93", "I1–I(l) 4.25"], "structure_Å": "I1 0.00 0.00 5.22; H2 -1.27 0.08 4.17; I(l) -3.39 -0.23 2.61; I(l) 0.61 -1.55 1.66; I(l) -0.16 3.14 2.36"}, "doubts": ["Some of these results are doubtful; see the notes after them."], "notes_on_the_results": {"doubts": ["In rev-vdW-DF2 2 of 5 starts of HI* on the clean face didn't stay as they were. The lowest of those became H* + I*, 1.38 eV below the given state, which may be short-lived."]}, "run_times": ["a search for a fragment's layers with the learned potential PET-MAD (102 atoms): 1,970 s on 16 vCPUs (AMD EPYC).", "anneals by molecular dynamics, and relaxations with a learned potential, and not DFT (93 atoms): 127 s on one shared H100.", "relaxations with a learned potential, and not DFT, 2 runs (93 to 95 atoms): 2 s each on one shared H100.", "rev-vdW-DF2 relaxation of a slab in our DFT code, 10 runs (93 to 95 atoms): 64 to 207 s each on 16 vCPUs (AMD EPYC, Intel Xeon).", "rev-vdW-DF2 single point on a slab in our DFT code, with a search for lower electronic states, 4 runs (93 to 95 atoms): 32 to 438 s each on 16 vCPUs (AMD EPYC, Intel Xeon).", "a search for a fragment's poses with the learned potential PET-MAD (86 atoms): 101 s on 16 vCPUs (AMD EPYC).", "a search for a fragment's poses among spectators with the learned potential PET-MAD (95 atoms): 303 s on 16 vCPUs (AMD EPYC).", "r²SCAN+rVV10 single point on a slab in our DFT code, with a search for lower electronic states, 2 runs (93 to 95 atoms): 168 to 182 s each on 16 vCPUs (AMD EPYC).", "optB88-vdW single point on a slab in our DFT code, with a search for lower electronic states, 2 runs (93 to 95 atoms): 64 to 88 s each on 16 vCPUs (AMD EPYC, Intel Xeon).", "RPBE single point on a slab in our DFT code, with a search for lower electronic states, 2 runs (93 to 95 atoms): 51 to 115 s each on 16 vCPUs (AMD EPYC, Intel Xeon).", "rev-vdW-DF2 force constants of an adsorbate by finite differences in our DFT code (95 atoms): 203 s on 16 vCPUs (AMD EPYC)."]}